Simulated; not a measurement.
{"formula": "Sc4Ta2Sn3C3", "space_group": "C2/c", "property": "relaxed structure and formation energy", "method": {"name": "r²SCAN", "program": "dft", "known_error": "On alloys and other crystals with few anions or none in our tests, it missed measured formation enthalpies by 0.05 eV per atom and volumes by 1.5% on average. Its competing phases and elements may have used any of our builds. Put on one zero, their energies agreed within 0.13 meV per atom in nine of ten, but about one magnetic run in fifty ended in another state."}, "notes": ["A learned potential took the relaxation's first steps, and DFT finished it. No distortion of lower symmetry was looked for, except any that an order of spins or orbitals brings, so the crystal may be unstable against one.", "The values with spin–orbit coupling rest on a further run, with no atom moved. All the others leave it out.", "The hull is built from a list of measured and predicted phases of these elements, in the same method. Most of those were relaxed by a learned potential and then loosely by DFT, which in a few left the potential's cell as it was.", "In our tests the cohesive energies of 22 transition metals missed by 0.4 eV per atom on average, and a compound carries its elements' errors in proportion.", "The states at the Fermi level are averaged over about 0.1 eV.", "A label such as Sc1 counts that element's sites, in the structure's order.", "Our list of phases has no other structure of this formula, so none was compared.", "r²SCAN puts grey tin, the reference for Sn, about 0.1 eV per atom too far below white tin, the metal (against the real difference in Mehl et al., arXiv:2010.07168). So a metal's formation energy can be about 0.1 eV too high for each Sn atom, as our fit to measured intermetallics also finds, with a wide scatter. That changes its energy above the hull only where elemental Sn is a competing phase."], "values": {"formation_energy_eV_per_atom": -0.749, "energy_above_hull_meV_per_atom": 14, "cohesive_energy_eV_per_atom": 6.14, "band_gap_eV": 0.0, "states_at_fermi_level_per_eV_per_atom": 0.35, "unenhanced_sommerfeld_coefficient_mJ_per_K2_per_mol_of_atoms": 0.83, "density_g_per_cm3": 7.59, "volume_Å3_per_atom": 17.02, "magnetic_order": "none", "formation_energy_with_spin_orbit_eV_per_atom": -0.747, "band_gap_with_spin_orbit_eV": 0.0, "states_at_fermi_level_with_spin_orbit_per_eV_per_atom": 0.35, "dimensions_of_bonding": 3, "is_polar": false, "nearest_neighbours_Å": {"Ta–C": 2.15, "Sc–C": 2.3, "Sc–Sn": 3.05}, "neighbours": {"Sc1 and Sc2": "3 C at 2.30 to 2.31 Å, 4 Ta at 3.02 to 3.41 Å, 3 Sn at 3.05 to 3.08 Å and 5 Sc at 3.09 to 3.41 Å", "Ta": "3 C (2 at 2.15 and 1 at 2.16 Å), 1 Ta at 2.95 Å, 8 Sc at 3.02 to 3.41 Å and 3 Sn (1 at 3.05, 1 at 3.06 and 1 at 3.08 Å)", "Sn1 and Sn2": "4 Sc at 3.05 to 3.08 Å, 2 Ta at 3.05 to 3.08 Å and 6 Sn at 3.10 to 3.44 Å [anticuboctahedron]", "C1": "2 Ta at 2.16 Å and 4 Sc (2 at 2.30 and 2 at 2.31 Å) [CTa₂Sc₄ octahedron, angles 84 to 96°]", "C2": "2 Ta at 2.15 Å and 4 Sc (3 at 2.30 and 1 at 2.31 Å) [CTa₂Sc₄ octahedron, angles 84 to 100°]"}, "lowest_mixture_of_other_formulas": [{"formula": "ScSn", "space_group": "I4_1/amd", "share_of_atoms": 0.5, "formation_energy_eV_per_atom": -0.695, "structure_is_by_analogy": true}, {"formula": "ScTa2C3", "space_group": "Immm", "share_of_atoms": 0.5, "formation_energy_eV_per_atom": -0.83, "structure_is_from": "Alexandria"}], "energy_above_that_mixture_meV_per_atom": 14}, "structure": {"cell": {"a": 9.942, "b": 5.754, "c": 14.671, "beta": 103.26}, "sites": [["Sc", "8f", 0.1124, 0.0745, 0.0863], ["Sc", "8f", 0.2166, 0.0886, 0.4137], ["Ta", "8f", 0.0617, 0.4129, 0.9242], ["Sn", "4e", 0, 0.8949, 0.25], ["Sn", "8f", 0.1556, 0.4285, 0.2482], ["C", "4c", 0.25, 0.25, 0], ["C", "8f", 0.0784, 0.2642, 0.4999]], "relaxed_in": "r²SCAN", "before_relaxation": {"source": "a calculated one from the Open Quantum Materials Database", "space_group": "C2/c", "cell": {"a": 9.949, "b": 5.762, "c": 14.765, "beta": 103.19}, "sites": [["Sc", "8f", 0.1123, 0.0746, 0.0857], ["Sc", "8f", 0.217, 0.0881, 0.4142], ["Ta", "8f", 0.0615, 0.4129, 0.9241], ["Sn", "4e", 0, 0.8974, 0.25], ["Sn", "8f", 0.1575, 0.4245, 0.2481], ["C", "4c", 0.25, 0.25, 0], ["C", "8f", 0.0786, 0.2637, 0.5]]}}, "notes_on_the_results": {"notes": ["Through its 3 C, each Sc shares edges with 2 Sc and 1 Ta, and corners with 5 Sc (Sc–C–Sc 91 to 180°) and 4 Ta. Through its 3 C, Ta shares edges with 2 Sc and 1 Ta, and corners with 8 Sc and 1 Ta (Ta–C–Ta 180°). That count leaves out Sn.", "The formation energy is relative to hcp Sc (ferromagnetic in r²SCAN, unlike the real metal; the moments lower that metal by about 40 meV per Sc atom), bcc Ta, grey Sn and graphite.", "No lower state came from starting with parallel or opposed spins."]}, "run_times": {"relaxation_and_ground_state": ["The learned potential PET-MAD, first guess at the structure, which DFT may not use (24 atoms): 13 s on 4 vCPUs (Intel Xeon).", "r²SCAN single point (24 atoms, 24 k-points, spin-polarised): 49 s on 4 vCPUs (Intel Xeon).", "r²SCAN single point, 11 runs: from 14 s (24 atoms, 72 k-points, light settings) to 74 s (48 atoms, 50 k-points, spin-polarised, light settings) on 16 vCPUs (Intel Xeon), summing to 6.8 min.", "r²SCAN relaxation (24 atoms, 90 k-points, 6 steps): 34 s on 16 vCPUs (Intel Xeon).", "r²SCAN single point with band energies (24 atoms, 120 k-points, bands at 164 k-points): 76 s on 16 vCPUs (Intel Xeon).", "r²SCAN single point with density of states (24 atoms, 50 k-points, 400-point k-mesh for the density of states): 29 s on 16 vCPUs (Intel Xeon).", "r²SCAN+SOC single point with density of states (24 atoms, 50 k-points, 400-point k-mesh for the density of states): 2.0 min on 16 vCPUs (Intel Xeon).", "Together these used 3.0 vCPU-hours."]}}